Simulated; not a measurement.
{"formula": "VCoNiPt", "space_group": "Pmmm", "property": "magnetic ordering temperature, exchange couplings and magnons", "method": {"name": "r²SCAN linear response, with a classical Monte Carlo", "program": "The DFT code and UppASD 6.0.2"}, "notes": ["The spins are turned slightly, with all the electrons free to relax, and the energy is mapped on E = −Σ J e·e over pairs of unit vectors, so a positive J favours parallel spins.", "The Curie–Weiss temperature is much rougher than an ordering temperature, and can have the wrong sign where couplings compete.", "A coupling's neighbours are the number of such pairs that an atom of its first site has, on average.", "The values leave out spin–orbit coupling.", "The remaining notes are on the crystal's structure and ground state.", "r²SCAN puts the magnetic metals Cr, Fe and Co too low in energy beside many of their compounds, so one that has been made can seem unstable, most of all where that element is among its competing phases.", "r²SCAN can give a metal moments that are too large, or that the real one lacks, and can choose the wrong order."], "caution": "Some of these results are doubtful; see the notes after them.", "structure": {"cell": {"a": 3.628, "b": 3.637, "c": 3.766}, "sites": [["V", "1a", 0, 0, 0], ["Co", "1f", 0.5, 0.5, 0], ["Ni", "1d", 0.5, 0, 0.5], ["Pt", "1g", 0, 0.5, 0.5]], "relaxed_in": "r²SCAN", "starting_structure": "a calculated one from the Alexandria database"}, "values": {"curie_temperature_K": 827, "mean_field_temperature_K": 1050, "curie_weiss_temperature_K": -887, "model_keeps_the_order": true, "magnon_bandwidth_meV": 585, "mean_spins_with_what_they_induce_μB": {"V": 1.62, "Co": 1.52}, "chief_couplings": [{"pair": "V–Co", "distance_Å": 2.57, "neighbours": 4, "spins": "opposed", "J_meV": -42.9}, {"pair": "V–Co", "distance_Å": 4.56, "neighbours": 8, "spins": "opposed", "J_meV": -10.4}, {"pair": "V–V", "distance_Å": 3.63, "neighbours": 2, "spins": "parallel", "J_meV": -10.3}, {"pair": "V–V", "distance_Å": 3.63, "neighbours": 2, "spins": "parallel", "J_meV": 1.2}, {"pair": "V–V", "distance_Å": 3.77, "neighbours": 2, "spins": "parallel", "J_meV": -4.0}, {"pair": "V–V", "distance_Å": 5.14, "neighbours": 4, "spins": "parallel", "J_meV": 19.1}, {"pair": "V–V", "distance_Å": 5.23, "neighbours": 4, "spins": "parallel", "J_meV": 10.3}, {"pair": "V–V", "distance_Å": 5.23, "neighbours": 4, "spins": "parallel", "J_meV": 2.5}, {"pair": "Co–Co", "distance_Å": 3.63, "neighbours": 2, "spins": "parallel", "J_meV": 4.2}, {"pair": "Co–Co", "distance_Å": 3.63, "neighbours": 2, "spins": "parallel", "J_meV": 1.8}, {"pair": "Co–Co", "distance_Å": 3.77, "neighbours": 2, "spins": "parallel", "J_meV": -34.6}, {"pair": "Co–Co", "distance_Å": 5.14, "neighbours": 4, "spins": "parallel", "J_meV": 4.4}, {"pair": "Co–Co", "distance_Å": 5.23, "neighbours": 4, "spins": "parallel", "J_meV": -6.8}, {"pair": "Co–Co", "distance_Å": 5.23, "neighbours": 4, "spins": "parallel", "J_meV": -4.3}]}, "ground_state": {"method": "r²SCAN", "program": "dft", "energy_above_hull_meV_per_atom": 75, "magnetic_order": "ferrimagnetic"}, "notes_on_the_results": {"notes": ["In this calculation it is a metal. The moment on Ni (0.20 μB) counts as induced, and not as a spin. Induced moments are by Hirshfeld's partitioning.", "All of one atom's couplings add up to: V +338, Co +184 meV. In such a sum each counts as positive where it favours this order. The model fades them out between 12 and 24 Å, and each sum is of the faded ones, though the chief couplings are given whole. In the model, parallel spins lie 248 meV per spin above this order, with the structure held.", "In the model this order is stable against every small turn, so no spiral, canting or other order lies lower.", "Couplings that oppose this order cancel 31% of those that favour it. The Monte Carlo's figure is sensitive to errors in that share. In a ferrimagnet the Curie–Weiss temperature describes only the susceptibility far above the transition, and says little about the transition itself.", "The magnons are from linear spin-wave theory without anisotropy, and the long waves' energy doesn't go as the square of their wavevector, so no stiffness is given for them. The higher magnons would be broadened by the electrons' spin flips.", "The response is on a k-mesh of 2,000 points, with a smearing of 0.1 eV.", "A metal's distant couplings converge slowly. In our test on 142 metals of up to 16 atoms, by the force theorem, a k-mesh 1.5 times as fine, with the couplings faded out by 36 Å, changed the mean-field temperature by a median 1%. It changed those stiffnesses and magnon speeds that we would give as values by a median 3%, and one in ten by over 14%, and it reversed the order's stability against small turns in 9 of the metals."]}, "run_times": {"this_property": ["r²SCAN single point (4 atoms, 300 k-points, spin-polarised, light settings): 5 s on 4 vCPUs (AMD EPYC).", "r²SCAN single point with exchange couplings (4 atoms, 2,000 k-points, spin-polarised): 21 min on 4 vCPUs (Intel Xeon).", "UppASD, classical Heisenberg Monte Carlo temperature scan with the model's ground state and spin waves (2 spins and 2,336 couplings per cell, supercells of some thousands of spins): 7.4 min on 4 vCPUs (Intel Xeon).", "Together these used 1.9 vCPU-hours."]}}